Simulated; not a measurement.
{"formula": "Ba3Pd3Ga", "space_group": "C2/m", "property": "plasma frequency and Fermi velocity", "method": {"name": "r²SCAN", "program": "The DFT code and BoltzTraP2 26.3.1", "known_error": "In our tests on 28 metals, its plasma frequencies missed the measured ones by 13% in the median and were mostly too high, most of all in the magnets Fe and FeSn, at 1.7 and 2.6 times the measured."}, "notes": ["BoltzTraP2 interpolated the bands from 8816 irreducible k-points. The sums over the Fermi surface are at 300 K, without spin–orbit coupling. The plasma frequency is Drude's, unscreened. All electrons are taken to have one mean free path λ, which isn't calculated. Correlations that make electrons heavier are left out."], "structure": {"cell": {"a": 12.134, "b": 4.503, "c": 16.083, "beta": 110.53}, "sites": [["Ba", "4i", 0.0258, 0, 0.3861], ["Ba", "4i", 0.0982, 0, 0.9238], ["Ba", "4i", 0.2411, 0, 0.2242], ["Pd", "4i", 0.2983, 0, 0.4619], ["Pd", "4i", 0.3947, 0, 0.9239], ["Pd", "4i", 0.437, 0, 0.7579], ["Ga", "4i", 0.2596, 0, 0.6094]], "relaxed_in": "r²SCAN", "starting_structure": "a calculated one from the Alexandria database"}, "values": {"plasma_frequency_eV": 2.27, "rms_fermi_velocity_1e5_m_per_s": 3.7, "resistivity_times_mean_free_path_1e-16_ohm_m2": 38.1, "lowest_plasma_frequency_eV": 1.73, "highest_plasma_frequency_eV": 2.83, "resistivity_times_mean_free_path_along_best_axis_1e-16_ohm_m2": 26.4, "resistivity_times_mean_free_path_along_worst_axis_1e-16_ohm_m2": 56.7}, "ground_state": {"method": "r²SCAN", "program": "dft", "energy_above_hull_meV_per_atom": 20, "magnetic_order": "none"}, "notes_on_the_results": {"notes": ["The plasma frequency is 2.83 eV along b, 2.09 at 6° from [101] and 1.73 at 11° from [10−1], with a root mean square of 2.27. On their own k-mesh, these sums have 0.42 states per eV and atom at the Fermi level.", "The resistivity times λ is 26.4 × 10⁻¹⁶ Ω m² along b, 43.0 at 17° from [101] and 56.7 along [10−1], with a harmonic mean of 38.1."]}, "run_times": {"this_property": ["r²SCAN single point with band energies, 22 runs (14 atoms, 120 k-points): from 20 s (bands at 58 k-points) to 89 s (bands at 961 k-points) on 16 vCPUs (AMD EPYC), summing to 23 min.", "BoltzTraP2, band interpolation and Boltzmann transport, 5 runs (14 atoms, 7 bands): from 3 s (58 irreducible k-points) to 51 s (2,881 irreducible k-points) on 4 vCPUs (AMD EPYC), summing to 65 s.", "BoltzTraP2, band interpolation and Boltzmann transport (14 atoms, 7 bands, 8,816 irreducible k-points): 3.5 min on 32 vCPUs (AMD EPYC).", "Together these used 8.0 vCPU-hours."]}}